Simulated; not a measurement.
{"formula": "K3Mn2SnCl9", "space_group": "P-3m1", "property": "Mössbauer parameters", "of": {"nucleus": "119Sn"}, "method": {"name": "r²SCAN+rVV10", "program": "dft", "known_error": "In our tests its isomer shifts missed 27 measured ones by 0.12 mm/s on average, and its splittings were typically a quarter off, and too large for tin(II)."}, "notes": ["The parameters are for atoms at rest. Velocities are for the γ ray of 23.87 keV. They are calculated without the U, on the structure and in the magnetic order that r²SCAN+U+rVV10 gave. The splitting has the sign of eQVzz, for the excited level's tabulated quadrupole moment Q of −132 mb (Stone, IAEA, INDC(NDS)-0833, 2021).", "The hyperfine field rests on the calculated magnetic order, leaves out its orbital and dipolar parts, and isn't given as a value. At Sb in Pd₂MnSb it was 15% too large (Phys. Rev. C 13, OSTI 7362589).", "The isomer shift is against CaSnO₃ or SnO₂, from the density at the nucleus by a straight line that is fitted to the measured shifts of 27 sites. How well it ranks similar crystals hasn't been tested.", "Spin–orbit coupling is left out, which can move the gradients at and beside Sn. In our tests it moved some heavy elements' by next to nothing, and Bi's in Bi₂Se₃ by over half.", "The gradients are those of the magnetic state, whose order, uneven filling of the orbitals or slight distortion can give a site a gradient or an asymmetry that the structure's symmetry forbids.", "The remaining notes are on the crystal's structure and ground state.", "In our tests on five chlorides and bromides, the gap in r²SCAN with a U was up to 1.5 eV too narrow.", "With spin–orbit coupling a gap in r²SCAN+U+rVV10 is usually too narrow, so it needn't be nearer the real one than the gap without.", "r²SCAN+U+rVV10 can choose the wrong magnetic order, or give one to a crystal that really has none."], "caution": "The crystal's structure or ground state is in some doubt; see the notes after the results.", "values": {"sites": {"Sn": {"isomer_shift_mm_per_s": 4.33, "quadrupole_splitting_mm_per_s": 0.2, "Vzz_1e21_V_per_m2": -2.36, "asymmetry": 0, "Vzz_axis": "along c", "contact_hyperfine_field_T": null}}}, "structure": {"cell": {"a": 7.202, "c": 9.226}, "sites": [["K", "1a", 0, 0, 0], ["K", "2d", "1/3", "2/3", 0.2884], ["Mn", "2d", "1/3", "2/3", 0.8428], ["Sn", "1b", 0, 0, 0.5], ["Cl", "3e", 0.5, 0, 0], ["Cl", "6i", 0.1704, 0.8296, 0.6895]], "relaxed_in": "r²SCAN+U+rVV10 (U = 1.7 eV on Mn)", "starting_structure": "a calculated one from the Alexandria database"}, "ground_state": {"method": "r²SCAN+U+rVV10", "program": "dft", "energy_above_hull_meV_per_atom": 63, "magnetic_order": "antiferromagnetic"}, "notes_on_the_results": {"notes": ["At Sn the calculation gives a contact hyperfine field of zero.", "By Löwdin's projections, Sn's valence shell holds 1.93 s and 1.36 p electrons, of which the p orbital along the axis of Vzz holds 0.47 electrons, and the two across it 0.45 each on average. These counts move charge from anions to cations, so they compare only between sites with like neighbours, and to about 0.03 electron. In our tests an imbalance of under 0.2 electron followed the gradient poorly. In a few test crystals an s electron was worth about +3.6 mm/s of shift, and a p electron −0.4.", "The remaining notes are on the crystal's structure and ground state.", "In rougher runs, whose k-points may differ, another magnetic order lies only 2.8 meV per Mn above the one that is given, and has a gap in r²SCAN+U+rVV10 that is about 0.3 eV narrower."]}, "run_times": {"this_property": ["r²SCAN+rVV10 single point (15 atoms, 36 k-points, spin-polarised): 26 s on 4 vCPUs (Intel Xeon).", "r²SCAN+rVV10 single point (15 atoms, 100 k-points, spin-polarised): 20 s on 16 vCPUs (Intel Xeon).", "r²SCAN+rVV10 single point with electric field gradients (15 atoms, 100 k-points, spin-polarised): 46 s on 16 vCPUs (Intel Xeon).", "r²SCAN+rVV10 single point (15 atoms, 100 k-points, spin-polarised): 56 s on 16 vCPUs (Intel Xeon).", "Together these used 34 vCPU-minutes."]}}